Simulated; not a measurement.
{"formula": "Y3Al5O12", "space_group": "Ia-3d", "property": "a dopant's or impurity's charge states, levels and formation energy", "of": {"defect": "Mg on Y's site"}, "series": ["Guests on Y's site in Y3Al5O12 (Ia-3d)", "Mg on Y's site in different crystals"], "results": {"r²SCAN": {"method": {"name": "r²SCAN supercell at one k-point, searched from several starting structures in PBEsol, corrected for its size, and set against HSE06's band edges, with the energies of the states that are stable or nearly so from a larger supercell of 160 atoms", "program": "VASP 6.6.1 for the supercells and the alignment of the band edges, and our DFT code for the host's permittivities, gap in HSE06 and competing phases, with our own scripts for the search, the relaxations and the size correction", "known_error": "As it's run here, 23 levels of single acceptors were 0.20 eV from measured ones on average, or 48% of their mean depth, and mostly too deep. It gave no value for 1 more, which may be the harder ones. The tests of the method as it's run here weren't blind: the calculation, and our rules for which values count, were refined after results on those cases had been seen, though nothing was fitted to them. With earlier builds and no larger supercell, a blind test missed our pass mark on 15 acceptors, whose depths were 0.20 eV from measured ones on average (75% of the mean depth), and mostly too large. Localised holes have come out as much as 0.8 eV too deep, which for Zn in Ga₂O₃ was 108% of the measured depth. Formation energies were checked only for 8 interstitial 3d metals in Si, and were 0.43 eV (16%) from measured ones on average, and mostly too low.", "formation_energies": "They are VASP's, all raised by 0.02 eV, which is our DFT code's difference from it on single points at a charge of −1, each with its own elements. That is because VASP's PAW files here are lighter."}, "values": {"host_band_gap_in_HSE06_eV": 6.25, "stable_charges": [1, 0, -1], "further_charges_may_be_stable": true, "transition_levels": [{"charges": "+1/0", "above_valence_band_eV": null, "below_conduction_band_eV": null}, {"charges": "0/-1", "rests_on": "the carrier's orbital in the distorted cell without it, which avoids self-interaction", "above_valence_band_eV": 1.62, "below_conduction_band_eV": 4.63, "kind": "hole localised at the defect"}], "formation_energy_with_fermi_level_at_valence_band_top_eV": {"+1": 2.13, "0": 2.27, "-1": 3.89}, "formation_energy_with_fermi_level_in_mid_gap_eV": 0.76, "growth_for_these_energies": {"favours_the_defect": "most", "chemical_potentials_from_elements_at_0_K_eV": {"Mg": -4.85, "Y": -8.19}, "in_equilibrium_with": ["O₂ gas at 1000 K and 1 bar", "solid MgO from the Materials Project", "solid MgAl₂O₄ from the Materials Project"]}, "unpaired_electrons": {"+1": 0, "0": 1, "-1": 0}, "capture_of_a_carrier": {"charge_before": 0, "captures": "electron", "zero_phonon_line_eV": 4.63, "relaxation_energy_eV": 1.36, "mean_phonon_energy_meV": 65, "huang_rhys_factor": 20.9, "classical_barrier_to_nonradiative_capture_eV": 1.96, "emission_peak_if_radiative_eV": 3.27, "emission_width_at_300_K_eV": 0.76}}, "bader_charges": {"method": "Bader's partition of r²SCAN's density in our DFT code, on VASP's structures and spins, in units of e. They are usually much smaller than formal charges.", "by_the_cell's_charge": {"+1": {"guest": 1.78, "atom_that_it_replaces": 2.25, "nearest_neighbours": [{"element": "O", "count": 8, "mean_charge": -1.48, "in_the_perfect_crystal": -1.64}]}, "−1": {"guest": 1.78, "atom_that_it_replaces": 2.25, "nearest_neighbours": [{"element": "O", "count": 8, "mean_charge": -1.68, "in_the_perfect_crystal": -1.64}]}}}, "second_code": {"method": "Our DFT code repeated the stable states in r²SCAN as single points on VASP's structures and spins, with its own PAW files and its own energies of the elements. It then searched each for a lower electronic state, with the spin free and the atoms held. The structures, the band edges, any change in a larger supercell and any hydrogen-like estimate are taken from the first calculation, so those aren't checked. For a localised carrier only the closed shell at its structure was repeated, since its energy is taken from that.", "levels_above_valence_band": {"(0/−1)": {"VASP_eV": 1.62, "dft_eV": 1.6, "difference_as_percent_of_the_gap": -0.4}}, "formation_energy_from_the_elements_in_mid_gap": {"VASP_eV": 4.08, "dft_eV": 4.1, "difference_as_percent": 0.4}, "search_by_charge": {"+1": "It found no state more than 0.05 eV lower.", "−1": "It found no state more than 0.05 eV lower."}}}, "HSE06": {"method": {"name": "HSE06 supercell at one k-point, with the atoms relaxed from where r²SCAN left them after a search in PBEsol, and corrected for its size, with r²SCAN's changes of energy in a larger supercell of 160 atoms", "program": "Our DFT code, after the semilocal runs in VASP 6.6.1, with our own scripts for the search, the relaxations and the size correction", "known_error": "As it's run here, 22 levels of single acceptors were 0.12 eV from measured ones on average, or 29% of their mean depth. It gave no value for 2 more, which may be the harder ones. The tests of the method as it's run here weren't blind: the calculation, and our rules for which values count, were refined after results on those cases had been seen, though nothing was fitted to them. It usually binds a localised hole less deeply than the study in r²SCAN does."}, "values": {"host_band_gap_eV": 6.28, "stable_charges": [3, 1, 0, -1], "further_charges_may_be_stable": true, "transition_levels": [{"charges": "+3/+1", "above_valence_band_eV": 0.01, "below_conduction_band_eV": 6.28}, {"charges": "+1/0", "above_valence_band_eV": 0.95, "below_conduction_band_eV": 5.34}, {"charges": "0/-1", "above_valence_band_eV": 0.98, "below_conduction_band_eV": 5.3}], "capture_of_a_carrier": {"charge_before": 0, "captures": "electron", "zero_phonon_line_eV": 5.3, "relaxation_energy_eV": 1.34, "mean_phonon_energy_meV": 70, "huang_rhys_factor": 19.0, "classical_barrier_to_nonradiative_capture_eV": 2.92, "emission_peak_if_radiative_eV": 3.96, "emission_width_at_300_K_eV": 0.77}}, "second_code": {"method": "For a random sample, VASP repeated this study in HSE06 with its own PAW files, from the same structures of r²SCAN's, which it relaxed. It shares the host's gap, the step from the supercell's k-point to the valence-band top, the permittivity and r²SCAN's changes in a larger supercell. But for any start with a further hole, it tried only the spins that r²SCAN had, and made no search for a lower state.", "levels_above_valence_band": {"(+1/0)": {"dft_eV": 0.95, "VASP_eV": 0.93, "difference_as_percent_of_the_gap": -0.3}, "(0/−1)": {"dft_eV": 0.98, "VASP_eV": 0.98, "difference_as_percent_of_the_gap": -0.1}}, "differences": "The charges that come out stable in the supercell, before any doubt of them, are +3, +1, 0, −1 in our DFT code, but +1, 0, −1 in VASP.", "formation_energy_from_the_elements_in_mid_gap": {"dft_eV": 4.14, "VASP_eV": 4.15, "difference_as_percent": 0.2}}}, "DD-RSH-CAM": {"method": {"name": "DD-RSH-CAM supercell at one k-point, with the atoms relaxed from where r²SCAN left them after a search in PBEsol, and from its own state with a further hole, and corrected for its size, with r²SCAN's changes of energy in a larger supercell of 160 atoms", "program": "Our DFT code, after the semilocal runs in VASP 6.6.1, with our own scripts for the search, the relaxations and the size correction", "known_error": "As it's run here, 20 levels of single acceptors were 0.53 eV from measured ones on average, or 122% of their mean depth, and mostly too deep. We count that as a miss. It gave no value for 4 more, which may be the harder ones. The tests of the method as it's run here weren't blind: the calculation, and our rules for which values count, were refined after results on those cases had been seen, though nothing was fitted to them. Localised holes have come out over 1 eV too deep, which for Li in MgO is over 150% of the measured depth."}, "values": {"host_band_gap_eV": 8.08, "stable_charges": [2, 1, 0, -1], "further_charges_may_be_stable": true, "transition_levels": [{"charges": "+2/+1", "above_valence_band_eV": 1.34, "below_conduction_band_eV": 6.74}, {"charges": "+1/0", "above_valence_band_eV": 2.05, "below_conduction_band_eV": 6.03}, {"charges": "0/-1", "above_valence_band_eV": 2.44, "below_conduction_band_eV": 5.63}], "capture_of_a_carrier": {"charge_before": 0, "captures": "electron", "zero_phonon_line_eV": 5.63, "relaxation_energy_eV": 1.57, "mean_phonon_energy_meV": 68, "huang_rhys_factor": 23.1, "classical_barrier_to_nonradiative_capture_eV": 2.64, "emission_peak_if_radiative_eV": 4.07, "emission_width_at_300_K_eV": 0.82}}, "second_code": {"method": "For a random sample, VASP repeated this study in DD-RSH-CAM with its own PAW files, from the same structures of r²SCAN's, which it relaxed. It shares the host's gap, the step from the supercell's k-point to the valence-band top, the permittivity and r²SCAN's changes in a larger supercell. But for any start with a further hole, it tried only the spins that r²SCAN had, and made no search for a lower state.", "levels_above_valence_band": {"(+2/+1)": {"dft_eV": 1.34, "VASP_eV": 1.27, "difference_as_percent_of_the_gap": -0.9}, "(+1/0)": {"dft_eV": 2.05, "VASP_eV": 2.06, "difference_as_percent_of_the_gap": 0.2}, "(0/−1)": {"dft_eV": 2.44, "VASP_eV": 2.46, "difference_as_percent_of_the_gap": 0.2}}}}}, "agreement": "The functionals r²SCAN, HSE06 and DD-RSH-CAM agree that this defect can turn positive (a donor level) or negative (an acceptor level), but not on its charges: in r²SCAN it is stable at a charge of +1, 0 and −1; in HSE06 at +3, +1, 0 and −1; in DD-RSH-CAM at +2, +1, 0 and −1. A level counts here however deep it is, and needn't dope the crystal. In r²SCAN and DD-RSH-CAM a state at a disputed charge isn't counted, so that difference may not be real. Further charges may be stable in each. Of the levels that can be compared, (0/−1) differs most: r²SCAN, HSE06 and DD-RSH-CAM put it 26%, 16% and 30% of the way up their gaps, and differ by 14% of the gap. Levels that aren't settled in r²SCAN are left out of this comparison, and may differ more. These results aren't independent: the hybrids start from r²SCAN's structures and spins, from each other's, or from their own with a further hole, and try no other charge, and r²SCAN takes HSE06's band edges. At a charge of +1 and 0 the two hybrids ended in different structures. Each tried the other's only where its notes say so, and no value of r²SCAN's comes from either. At a charge of +1 their spins differ, with a net moment of 0 μB in r²SCAN, 0 μB in HSE06 and 2 μB in DD-RSH-CAM.", "formation_energy_from_the_elements_in_mid_gap": {"about": "The guest comes from its element at 0 K, and any atom that it replaces returns to its own, so no compound limits their chemical potentials. The Fermi level is in the middle of HSE06's gap, and each method has its own lowest charge there. The elements have r²SCAN's structures and magnetic orders in each method, but for weak moments and moves worth under 0.05 eV, and any change that r²SCAN found in a larger supercell is added in each, unless the notes on HSE06 say otherwise. Unless it's noted otherwise, the r²SCAN and rev-vdW-DF2 values are VASP's, shifted by our DFT code's difference from it on single points in r²SCAN. The HSE06 value comes from the same code and supercells as its levels, with no dispersion forces. The rev-vdW-DF2 value comes from single points in VASP on r²SCAN's structures and spins, at each charge within 0.5 eV of the lowest in r²SCAN. HSE06's and rev-vdW-DF2's formation energies haven't been checked against measurements. HSE06's value rests on elemental Y, and a hybrid is poorly suited to a metal with partly filled d bands.", "r²SCAN": {"program": "VASP, shifted towards our DFT code", "charge": -1, "energy_eV": 4.1}, "HSE06": {"program": "our DFT code", "charge": -1, "energy_eV": 4.14, "by_charge_with_fermi_level_at_valence_band_top_eV": {"+3": 5.34, "+1": 5.36, "0": 6.3, "−1": 7.29}}, "rev-vdW-DF2": {"program": "VASP, shifted towards our DFT code", "charge": -1, "energy_eV": 3.82}, "agreement": {"on_the_sign": "they agree", "spread_eV": 0.32, "spread_as_percent_of_the_mean_size": 8}}, "explaining_quantities": {"about": "These are for the first supercell, and the charges that came out stable, except those whose energy is only an estimate. Each functional relaxes from the last one's structure, and stops once it's predicted to gain under 8 meV more (16 in r²SCAN, after its first step), so distances may be a few hundredths of an Å off its own minimum, or still the last one's. One k-point can split bonds that should be equal, by as much as 6% for a soft centre in a narrow gap, and so a splitting of that size doesn't show a real distortion. A guest's move off its site may be false too. Orbitals are Kohn–Sham ones at the supercell's one k-point, which misses the band edges, and count from that functional's own valence-band top with no correction for the cell's charge, so they aren't transition levels. The nearest atoms needn't all be bonded.", "host_band_edges_on_r²SCAN's_structure_with_the_mean_potentials_aligned": {"r²SCAN": {"valence_band_top_eV": 0.0, "conduction_band_bottom_eV": 5.12}, "HSE06": {"valence_band_top_eV": -0.83, "conduction_band_bottom_eV": 5.42}}, "host_static_permittivity_in_r²SCAN_principal_values": [11.2, 11.2, 11.2], "r²SCAN": {"moments_and_shares": "within VASP's atomic spheres", "nearest_atoms_of_the_replaced_atom_Å": {"O": [2.31, 2.31, 2.31, 2.31, 2.44, 2.44, 2.44, 2.44]}, "by_charge": {"+1": {"nearest_atoms_Å": {"O": [2.15, 2.15, 2.17, 2.17, 2.39, 2.39, 2.59, 2.6]}, "guest_off_its_site_Å": 0.39, "largest_move_of_a_host_atom_Å": 0.72, "the_cell's_moment_μB": 0, "highest_filled_orbital": {"eV": 0.0, "percent_on_the_guest": 0}, "lowest_empty_orbital": {"eV": 3.48, "percent_on_the_guest": 0}}, "0": {"nearest_atoms_Å": {"O": [2.08, 2.13, 2.13, 2.14, 2.2, 2.78, 2.88], "Al": [2.8]}, "guest_off_its_site_Å": 0.47, "largest_move_of_a_host_atom_Å": 0.23, "percent_of_the_trapped_carrier_on_the_guest": 0}, "-1": {"no_atom_moved_in_this_functional": true, "nearest_atoms_Å": {"O": [2.23, 2.24, 2.24, 2.24, 2.48, 2.51, 2.51, 2.53]}, "guest_off_its_site_Å": 0.02, "largest_move_of_a_host_atom_Å": 0.09, "the_cell's_moment_μB": 0, "highest_filled_orbital": {"eV": 0.16, "percent_on_the_guest": 0}, "lowest_empty_orbital": {"eV": 5.4, "percent_on_the_guest": 0}}}}, "HSE06": {"moments_and_shares": "Hirshfeld's and Voronoi's, in our DFT code", "nearest_atoms_of_the_replaced_atom_Å": {"O": [2.3, 2.3, 2.31, 2.31, 2.44, 2.44, 2.44, 2.44]}, "by_charge": {"+3": {"nearest_atoms_Å": {"O": [1.98, 2.11, 2.14, 2.15, 2.15, 2.17, 2.79], "Al": [2.8]}, "guest_off_its_site_Å": 0.64, "largest_move_of_a_host_atom_Å": 1.47, "the_cell's_moment_μB": 2, "moment_on_the_guest_μB": 0.01, "highest_filled_orbital": {"eV": -0.05, "percent_on_the_guest": 0}, "lowest_empty_orbital": {"eV": 1.65, "percent_on_the_guest": 0}}, "+1": {"nearest_atoms_Å": {"O": [2.16, 2.16, 2.17, 2.17, 2.4, 2.41, 2.61, 2.62]}, "guest_off_its_site_Å": 0.4, "largest_move_of_a_host_atom_Å": 0.75, "the_cell's_moment_μB": 0, "highest_filled_orbital": {"eV": 0.01, "percent_on_the_guest": 1}, "lowest_empty_orbital": {"eV": 5.5, "percent_on_the_guest": 0}}, "0": {"nearest_atoms_Å": {"O": [2.12, 2.14, 2.16, 2.19, 2.32, 2.36, 2.9], "Al": [2.95]}, "guest_off_its_site_Å": 0.45, "largest_move_of_a_host_atom_Å": 0.34, "the_cell's_moment_μB": 1, "moment_on_the_guest_μB": 0.0, "highest_filled_orbital": {"eV": 0.15, "percent_on_the_guest": 1}, "lowest_empty_orbital": {"eV": 1.77, "percent_on_the_guest": 0}}, "-1": {"no_atom_moved_in_this_functional": true, "nearest_atoms_Å": {"O": [2.23, 2.23, 2.23, 2.24, 2.48, 2.51, 2.51, 2.53]}, "guest_off_its_site_Å": 0.02, "largest_move_of_a_host_atom_Å": 0.09, "the_cell's_moment_μB": 0, "highest_filled_orbital": {"eV": 0.14, "percent_on_the_guest": 1}, "lowest_empty_orbital": {"eV": 6.59, "percent_on_the_guest": 0}}}}, "DD-RSH-CAM": {"moments_and_shares": "Hirshfeld's and Voronoi's, in our DFT code", "nearest_atoms_of_the_replaced_atom_Å": {"O": [2.3, 2.3, 2.3, 2.3, 2.46, 2.46, 2.46, 2.46]}, "by_charge": {"+3": {"is_settled": false, "nearest_atoms_Å": {"O": [1.96, 2.12, 2.13, 2.14, 2.17, 2.19, 2.82], "Al": [2.8]}, "guest_off_its_site_Å": 0.67, "largest_move_of_a_host_atom_Å": 1.54, "the_cell's_moment_μB": 2, "moment_on_the_guest_μB": 0.01, "highest_filled_orbital": {"eV": 0.0, "percent_on_the_guest": 0}, "lowest_empty_orbital": {"eV": 4.17, "percent_on_the_guest": 1}}, "+2": {"nearest_atoms_Å": {"O": [2.05, 2.06, 2.14, 2.16, 2.2, 2.21, 2.72], "Al": [2.84]}, "guest_off_its_site_Å": 0.53, "largest_move_of_a_host_atom_Å": 1.39, "the_cell's_moment_μB": 1, "moment_on_the_guest_μB": 0.0, "highest_filled_orbital": {"eV": -0.01, "percent_on_the_guest": 0}, "lowest_empty_orbital": {"eV": 4.58, "percent_on_the_guest": 0}}, "+1": {"nearest_atoms_Å": {"O": [2.0, 2.09, 2.1, 2.15, 2.17, 2.87], "Al": [2.8, 2.98]}, "guest_off_its_site_Å": 0.65, "largest_move_of_a_host_atom_Å": 0.3, "the_cell's_moment_μB": 2, "moment_on_the_guest_μB": 0.01, "highest_filled_orbital": {"eV": -0.08, "percent_on_the_guest": 0}, "lowest_empty_orbital": {"eV": 4.48, "percent_on_the_guest": 1}}, "0": {"nearest_atoms_Å": {"O": [2.03, 2.12, 2.13, 2.14, 2.19, 2.85, 3.01], "Al": [2.8]}, "guest_off_its_site_Å": 0.57, "largest_move_of_a_host_atom_Å": 0.21, "the_cell's_moment_μB": 1, "moment_on_the_guest_μB": 0.0, "highest_filled_orbital": {"eV": 0.19, "percent_on_the_guest": 0}, "lowest_empty_orbital": {"eV": 4.54, "percent_on_the_guest": 2}}, "-1": {"nearest_atoms_Å": {"O": [2.22, 2.22, 2.22, 2.23, 2.51, 2.53, 2.54, 2.55]}, "guest_off_its_site_Å": 0.02, "largest_move_of_a_host_atom_Å": 0.09, "the_cell's_moment_μB": 0, "highest_filled_orbital": {"eV": 0.12, "percent_on_the_guest": 1}, "lowest_empty_orbital": {"eV": 8.4, "percent_on_the_guest": 0}}}}}, "structure": {"host": {"relaxed_in": "r²SCAN", "relaxed_by": "our DFT code", "cell": {"a": 12.01}, "sites": [["Y", "24c", 0.125, 0, 0.25], ["Al", "16a", 0, 0, 0], ["Al", "24d", 0.375, 0, 0.25], ["O", "96h", 0.0307, 0.0504, 0.649]], "starting_structure": "a measured one from the Crystallography Open Database"}, "defect_in_r²SCAN": {"supercell_vectors_Å": [[6.005, 6.005, -6.005], [6.005, 6.005, 6.005], [6.005, -6.005, -6.005]], "the_16_nearest_atoms_from_the_guest_by_charge_Å": {"+1": [["O", -0.3, 2.13, 0.12], ["O", 0.3, 0.12, 2.13], ["O", -1.75, -0.91, 0.9], ["O", 1.75, 0.9, -0.91], ["O", -1.82, 0.33, -1.51], ["O", 1.82, -1.51, 0.33], ["O", -0.19, -2.27, -1.23], ["O", 0.19, -1.23, -2.28], ["Al", -2.92, -0.29, -0.29], ["Al", 2.93, -0.29, -0.29], ["Al", 1.47, 2.71, -0.28], ["Al", -1.47, -0.28, 2.71], ["Al", -1.52, 2.72, 1.23], ["Al", 1.52, 1.23, 2.72], ["O", 2.09, 2.35, 1.48], ["O", -2.09, 1.48, 2.35]], "0": [["O", 0.14, -0.2, -2.06], ["O", 1.6, 1.38, -0.25], ["O", -1.87, 0.73, -0.72], ["O", 1.63, -1.0, 0.97], ["O", -0.48, -2.15, 0.02], ["O", -2.17, -0.44, 1.68], ["Al", 2.76, 0.22, 0.39], ["O", 0.06, 0.56, 2.83], ["O", -0.46, 2.74, 0.77], ["Al", -1.65, 0.18, -2.6], ["Al", 1.32, -2.77, 0.38], ["Al", -3.17, 0.23, 0.32], ["Al", 1.35, -1.31, -2.65], ["Y", 1.32, 1.7, -2.6], ["O", 1.93, -2.43, -1.41], ["Al", -1.68, -2.79, -1.12]], "-1": [["O", -1.79, -0.61, 1.18], ["O", 1.79, -1.2, 0.6], ["O", 1.79, 1.2, -0.62], ["O", -1.79, 0.61, -1.21], ["O", 0.29, 0.39, 2.44], ["O", -0.29, 2.46, 0.37], ["O", -0.29, -2.46, -0.4], ["O", 0.29, -0.39, -2.48], ["Al", 2.93, 0.0, -0.01], ["Al", -2.93, 0.0, -0.02], ["Al", -1.48, 0.0, 2.96], ["Al", 1.47, 2.97, -0.01], ["Al", 1.47, -2.98, -0.02], ["Al", -1.47, -0.01, -2.99], ["Y", 1.48, -1.49, 2.95], ["Y", -1.49, -2.97, 1.47]]}}}, "notes": {"on all the methods": ["Charges from +3 to −1 were calculated, in a supercell of 80 atoms whose images lie 10.4 Å apart. There, at one mean-value k-point, away from Γ, VASP relaxed 80 defect structures with PBEsol, and then, with r²SCAN, the best at each charge that the defect held. A relaxation stops, often at its first step in the second functional, once it is predicted to gain under 4 meV more in the first or 8 meV in the second (16 after its first step), and that gain is counted. One that runs out of steps may have up to 50 meV left. The size correction (after Kumagai and Oba) uses a static permittivity of 11.2. Of the structures in PBEsol, 44 began from random distortions, at charges of +3, +2, +1, 0 and −1, and 23 of these came to no usable end. Where PBEsol left other forms near the best there, the lowest few were relaxed in r²SCAN too. Last, seven in PBEsol began from the best structure of a nearby charge. That stage found no clearly lower state that is counted. Since the first supercell's size can decide between close structures, one more of them, at a charge of −1, was relaxed in r²SCAN in a larger one too. No clearly lower state came of that.", "Only the nearest neighbours are listed, so longer bonds may be left out.", "Every value leaves out spin–orbit coupling, which in r²SCAN hardly changes the host's gap.", "The host was relaxed with its symmetry kept. On a coarser k-mesh that both codes took, VASP's gap with the supercell's PAW files differs from our DFT code's in HSE06 by +0.012 eV (+0.2%).", "DD-RSH-CAM's share of exact exchange comes from the electronic permittivity in r²SCAN, and wasn't made self-consistent. Fitted to the screening in the random-phase approximation on r²SCAN's bands, its inverse range is 1.45 Å⁻¹.", "The search can still miss a lower structure. In 91 settled defects of a random sample, twelve further random starting structures at each charge that they held lowered the least energy at some Fermi level by over 0.1 eV in 11, in r²SCAN's first supercell. The median of those falls was 0.4 eV (17% of the gap), and the largest 1.9 eV. Counting unstable charges too, 27 of 424 states fell by over 0.1 eV. This record's values include no such further random structures.", "To scale any error here, 0.1 eV is 1.6% of this crystal's gap in HSE06. The tests and other runs of ours that the methods' notes cite mostly used earlier builds of the programs."], "on r²SCAN": ["Aligned by the mean electrostatic potential, HSE06's valence-band top lies 0.83 eV below r²SCAN's, and its conduction-band bottom 0.31 eV above r²SCAN's, whose gap is 5.12 eV with the supercell's settings. Unless it is said below, a deep level stays put while those edges move, so its depth changes by that edge's shift.", "With r²SCAN, VASP also relaxed the states that are stable or nearly so in a larger supercell, of 160 atoms whose images lie 12.0 Å apart, and corrected them likewise. That changed their energies by 0.00 eV at +1, 0.00 eV at 0 with the hole trapped and −0.01 eV at −1. The results include those changes, while the structures and the relaxation that follows a capture are the first cell's. Any other charge takes the change of the nearest one that was repeated without a trapped carrier. Counting from the valence-band top, the first cell alone gave (+1/0) unsettled at 0.14 eV; (0/−1) at 1.63 eV.", "The level (+1/0) isn't settled, since if the localised hole comes out too deep, it comes out too near the valence band. The crossing (+1/−1) doesn't depend on that, and lies 0.88 eV above the valence-band top. At the level (0/−1) the hole is localised on a single O (one with 2 Al, 1 Mg and 1 Y neighbours). Its energy is taken from the orbital that it empties, in the distorted cell with that orbital filled, since r²SCAN would spread it out, and moves with the valence-band top from r²SCAN to HSE06.", "At a charge of −1, it has 8 O at 2.23 to 2.53 Å, where Y had 8 O at 2.31 to 2.44 Å. At a charge of +1, it has 8 O at 2.15 to 2.60 Å, where Y had 8 O at 2.31 to 2.44 Å, and lies 0.4 Å off the site, and 2 O atoms have moved 0.7 Å off their sites, and two O have formed a bond of 1.52 Å. At a charge of 0 the defect has the localised hole. 75% of its orbital is on one O. The O's 2 bonds to Al, of 1.76 to 1.91 Å, lengthen by 0.06 Å, its bond to Mg, of 2.23 Å, lengthens by 0.55 Å, and its bond to Y, of 2.39 Å, lengthens by 0.11 Å. The O moves 0.30 Å relative to those neighbours.", "At a charge of 0 the defect can capture an electron from the conduction-band bottom, which frees 4.63 eV. The atoms then move, by 3.2 amu^½ Å in mass-weighted distance, and give 1.36 eV to phonons, so the emission peaks at 3.27 eV. Of that relaxation, 0.41 eV is the correction for the cell's size, mostly for the ions' polarisation beyond it. The motion and its forces are only those within the cell. By the forces that set off that motion, the phonons' mean energy is 65 meV, and so the Huang–Rhys factor is 21. That makes the band 0.70 eV wide at half its height in the cold, and 0.76 eV at 300 K. The two states' parabolas cross 2.0 eV up, which is the classical barrier to capture without light. Any error in HSE06's gap passes into these energies. Stiff modes rule the phonons' mean energy, so the Huang–Rhys factor is a lower bound. The electron is taken from its band's edge, though by this method it first traps itself in this crystal, by perhaps 0.25 eV, which would lower the zero-phonon line by as much. In our tests of an earlier version of this method in GaN, emission peaks were 0.15 to 0.9 eV too low, or 4 to 26% of its gap.", "These further numbers aren't settled. States at a charge of +3 and +2 aren't counted, since this method can't put a further, loosely held hole on the same footing as the trapped first one. If they are counted, then by r²SCAN's own states, at +3, +2, +1, 0 and −1, without the trapped one, (+3/+2) lies 0.12 eV above the valence-band top, and (+2/+1) lies 0.15 eV above the valence-band top.", "By this method a hole also traps itself in the perfect crystal, by 0.66 eV, so no more than the rest of its depth binds it to the defect.", "These numbers aren't settled, and are only for information. Counted from the valence-band top, the runs put the level (+1/0) at 0.14 eV.", "O₂ is taken as no richer than at 1000 K and 1 bar, and all else is at 0 K. With the Fermi level less than 2.36 eV below the conduction-band bottom its energy is below zero, so it would form until it had pushed the Fermi level back.", "The charge 0 may not be stable, since its hole moves with a band edge that may lie far beyond HSE06's. HSE06 often makes so wide a gap too narrow, by a few tenths of an eV or, in the widest, by over 2 eV, so levels may lie further from one edge or both than is given, and one just inside the true gap may be missed. The edges' error also passes into the formation energies of charged states, and of those with a shallow or localised carrier.", "The chemical potentials rest on energies at 0 K in r²SCAN, by our DFT code, of the elements, the host and any competing phases, each relaxed within its symmetry and searched for lower magnetic states in small cells. Those phases were picked from lists of known and predicted crystals by earlier calculations and learned potentials' estimates, so one may have been missed. Unmeasured cells that seem to be only the host with a little of the guest weren't counted.", "Between the charges +1 and −1 this Mg's Bader charge changes by only 0.01 e, so the carriers that make that difference probably lie mostly on the host's atoms.", "This Mg has no valence electron left to give once the defect's charge is −1, so at +1 the further holes are on the host's atoms."], "on HSE06": ["Our DFT code then relaxed the perfect cell and six of the defect's structures in HSE06, on the same lattice. The perfect cell's atoms moved by up to 0.01 Å, which gained 0.02 eV, and the defect's structures were given the same moves beforehand. The valence-band top and the gap of 6.28 eV are HSE06's by our DFT code for the crystal's own cell, whose atoms were relaxed likewise, but on a k-mesh and with its symmetry kept. That widened the gap by 0.03 eV.", "At each structure's end our DFT code searched for a lower electronic state, with the net spin free. The atoms were held in that search, so it can miss a state that is lower only once they have moved. For the states that count it found none more than 0.03 eV lower.", "With r²SCAN, VASP also relaxed the states that are stable or nearly so in a larger supercell, of 160 atoms whose images lie 12.0 Å apart, and corrected them likewise. That changed their energies by 0.00 eV at +1, 0.00 eV at 0 and −0.01 eV at −1. HSE06 wasn't run in that cell, and its energies at those charges are given the same changes. Any other charge takes the change of the nearest one that was repeated without a trapped carrier. Where its own hole is spread and not trapped, that state takes the change of the one without it.", "As the Fermi level rises through the gap, the defect's charge goes from +3 to +1, then 0, then −1. (+3/+1) lies 0.01 eV above the valence-band top and 6.28 eV below the conduction-band bottom. It takes more than one electron at once, but there the charge +2 lies 0.01 eV higher, so near that a negative U isn't shown. (+1/0) lies 0.95 eV above the valence-band top and 5.34 eV below the conduction-band bottom. (0/−1) lies 0.98 eV above the valence-band top and 5.30 eV below the conduction-band bottom.", "Counting from the valence-band top, the study from r²SCAN's energies, in HSE06's gap of 6.25 eV on r²SCAN's structure, has (+1/0) unsettled at 0.14 eV; (0/−1) at 1.62 eV. That study's energy at a charge of 0 isn't plain r²SCAN's, whose self-interaction tends to spread a carrier. The trapped hole's energy is taken from its orbital, as calculated in the same structure without that carrier.", "At a charge of −1, it has 8 O at 2.23 to 2.53 Å, where Y had 8 O at 2.30 to 2.44 Å. At a charge of 0, with one unpaired electron and 65% of the atoms' spin on one O, it has 6 O at 2.12 to 2.36 Å, where Y had 8 O at 2.30 to 2.44 Å (of which 2 O are now 2.90 to 3.18 Å away), and lies 0.5 Å off the site. At a charge of +1, it has 8 O at 2.16 to 2.62 Å, where Y had 8 O at 2.30 to 2.44 Å, and lies 0.4 Å off the site, and 2 O atoms have moved 0.7 Å off their sites, and two O have formed a bond of 1.48 Å. At a charge of +3, with two unpaired electrons and 78% of the atoms' spin on three O, it has 6 O at 1.98 to 2.17 Å, where Y had 8 O at 2.30 to 2.44 Å (of which 2 O are now 2.79 to 3.21 Å away), and lies 0.6 Å off the site, and one O atom has moved 1.5 Å towards the defect's site, and two O have formed a bond of 1.32 Å.", "The defect's own relaxation in HSE06 gained 0.53 eV at +3, 0.12 eV at +2, 0.06 eV at +1, 0.23 eV at 0 and 0.00 eV at −1. With self-interaction taken out, the study in r²SCAN traps a hole 1.62 eV from the valence-band top, at a charge of 0. Methods can differ by half an eV or more on such a carrier, even on one structure.", "At a charge of 0 the defect can capture an electron from the conduction-band bottom, which frees 5.30 eV. The atoms then move, by 3.0 amu^½ Å in mass-weighted distance, and give 1.34 eV to phonons, so the emission peaks at 3.96 eV. Of that relaxation, 0.35 eV is the correction for the cell's size, mostly for the ions' polarisation beyond it. The motion and its forces are only those within the cell. By the forces that set off that motion, the phonons' mean energy is 70 meV, and so the Huang–Rhys factor is 19. That makes the band 0.72 eV wide at half its height in the cold, and 0.77 eV at 300 K. The two states' parabolas cross 2.9 eV up, which is the classical barrier to capture without light. Any error in HSE06's gap passes into these energies. Stiff modes rule the phonons' mean energy, so the Huang–Rhys factor is a lower bound. This hybrid's light, as it's calculated here, wasn't checked against measurement.", "That near the valence-band top, and at so high a charge, (+3/+1) may not lie in the gap at all, given the error of the correction for the cell's size.", "The charge 0 is stable by only 0.02 eV, which is within this method's error, so it may not be stable at all. In the study in r²SCAN, the last hole at a charge of +1 is bound hardly more deeply, if at all, than one that traps itself in the perfect crystal, which gains 0.66 eV with its self-interaction avoided. So it may belong or pass to the host, and that charge may not be stable. HSE06 often makes so wide a gap too narrow, by a few tenths of an eV or, in the widest, by over 2 eV, so levels may lie further from one edge or both than is given, and one just inside the true gap may be missed.", "The search can miss holes that are trapped on separate anions, and the hybrid was given a further start for them only where its notes say so, on one choice of atoms. So a state with several holes may lie lower than any here, by some tenths of an eV or more, which would move or add levels on the valence band's side.", "This Mg has no valence electron left to give once the defect's charge is −1, so at +1 the further holes are on the host's atoms."], "on DD-RSH-CAM": ["Our DFT code then relaxed the perfect cell and seven of the defect's structures in DD-RSH-CAM, on the same lattice. The perfect cell's atoms moved by up to 0.02 Å, which gained 0.08 eV, and the defect's structures were given the same moves beforehand. The valence-band top and the gap of 8.08 eV are DD-RSH-CAM's by our DFT code for the crystal's own cell, whose atoms were relaxed likewise, but on a k-mesh and with its symmetry kept. That widened the gap by 0.01 eV. DD-RSH-CAM's share of exact exchange falls from 100% at short range to 29% at long range, which is the inverse of the crystal's electronic permittivity, and is half way between at 0.3 Å.", "At a charge of +3 the last holes include some on the host's atoms, up to 3.2 Å from the guest. Their level of 1.30 eV is hardly deeper, if at all, than that of a hole in the perfect crystal, which we estimate at 1.41 eV. So that charge isn't counted. Whether a charge more positive than +2 is stable isn't known.", "At each structure's end our DFT code searched for a lower electronic state, with the net spin free. The atoms were held in that search, so it can miss a state that is lower only once they have moved. For the states that count it found none more than 0.03 eV lower.", "At a charge of +1 the defect was also relaxed from this hybrid's state at a charge of 0, with a further hole put on another O nearby, which gave the state that counts, whose gain on relaxing is from there. It takes the larger supercell's change at 0, whatever is said of its own charge.", "With r²SCAN, VASP also relaxed the states that are stable or nearly so in a larger supercell, of 160 atoms whose images lie 12.0 Å apart, and corrected them likewise. That changed their energies by 0.00 eV at +1, 0.00 eV at 0 and −0.01 eV at −1. DD-RSH-CAM wasn't run in that cell, and its energies at those charges are given the same changes. Any other charge takes the change of the nearest one that was repeated without a trapped carrier. Where its own hole is spread and not trapped, that state takes the change of the one without it.", "As the Fermi level rises through the gap, the defect's charge seems to go from +3 to +2, then +1, then 0, then −1. (+3/+2) isn't settled, and came out 1.30 eV above the valence-band top and 6.78 eV below the conduction-band bottom. (+2/+1) lies 1.34 eV above the valence-band top and 6.74 eV below the conduction-band bottom. (+1/0) lies 2.05 eV above the valence-band top and 6.03 eV below the conduction-band bottom. (0/−1) lies 2.44 eV above the valence-band top and 5.63 eV below the conduction-band bottom.", "Counting from the valence-band top, the study from r²SCAN's energies, in HSE06's gap of 6.3 eV, has (+1/0) unsettled at 0.14 eV; (0/−1) at 1.62 eV. That puts (0/−1) 4.63 eV below HSE06's conduction-band bottom. That study's energy at a charge of 0 isn't plain r²SCAN's, whose self-interaction tends to spread a carrier. The trapped hole's energy is taken from its orbital, as calculated in the same structure without that carrier.", "At a charge of −1, it has 8 O at 2.22 to 2.55 Å, where Y had 8 O at 2.30 to 2.46 Å. At a charge of 0, with one unpaired electron and 83% of the atoms' spin on one O, it has 5 O at 2.03 to 2.19 Å, where Y had 8 O at 2.30 to 2.46 Å (of which 3 O are now 2.85 to 3.07 Å away), and lies 0.6 Å off the site. At a charge of +1, with two unpaired electrons and 83% of the atoms' spin on two O, it has 5 O at 2.00 to 2.17 Å, where Y had 8 O at 2.30 to 2.46 Å (of which 3 O are now 2.87 to 3.23 Å away), and lies 0.6 Å off the site. At a charge of +2, with one unpaired electron and 82% of the atoms' spin on one O, it has 6 O at 2.05 to 2.21 Å, where Y had 8 O at 2.30 to 2.46 Å (of which 2 O are now 2.72 to 3.14 Å away), and lies 0.5 Å off the site, and one O atom has moved 1.4 Å towards the defect's site, and two O have formed a bond of 1.46 Å. At a charge of +3, with two unpaired electrons and 72% of the atoms' spin on two O, it has 6 O at 1.96 to 2.19 Å, where Y had 8 O at 2.30 to 2.46 Å (of which 2 O are now 2.82 to 3.22 Å away), and lies 0.7 Å off the site, and one O atom has moved 1.5 Å towards the defect's site, and two O have formed a bond of 1.30 Å.", "The defect's own relaxation in DD-RSH-CAM gained 1.06 eV at +3, 0.27 eV at +2, 0.53 eV at +1, 0.08 eV at 0 and 0.01 eV at −1. With self-interaction taken out, the study in r²SCAN traps a hole 1.62 eV from the valence-band top, at a charge of 0. Methods can differ by half an eV or more on such a carrier, even on one structure.", "At a charge of 0 the defect can capture an electron from the conduction-band bottom, which frees 5.63 eV. The atoms then move, by 3.8 amu^½ Å in mass-weighted distance, and give 1.57 eV to phonons, so the emission peaks at 4.07 eV. Of that relaxation, 0.41 eV is the correction for the cell's size, mostly for the ions' polarisation beyond it. The motion and its forces are only those within the cell. By the forces that set off that motion, the phonons' mean energy is 68 meV, and so the Huang–Rhys factor is 23. That makes the band 0.77 eV wide at half its height in the cold, and 0.82 eV at 300 K. The two states' parabolas cross 2.6 eV up, which is the classical barrier to capture without light. Any error in DD-RSH-CAM's gap passes into these energies. Stiff modes rule the phonons' mean energy, so the Huang–Rhys factor is a lower bound. This hybrid's light, as it's calculated here, wasn't checked against measurement.", "In the study in r²SCAN, the last hole at a charge of +1 is bound hardly more deeply, if at all, than one that traps itself in the perfect crystal, which gains 0.66 eV with its self-interaction avoided. So it may belong or pass to the host, and that charge may not be stable. In our tests on oxides of Zn, Cd or main-group metals, DD-RSH-CAM's gap was usually wider than the measured one, in nine of them by 0.7 eV on average. So this gap may be too wide, and levels may lie nearer one edge or both than is given.", "The search can miss holes that are trapped on separate anions, and the hybrid was given a further start for them only where its notes say so, on one choice of atoms. So a state with several holes may lie lower than any here, by some tenths of an eV or more, which would move or add levels on the valence band's side.", "At a charge of +2, some of the holes are in a bond between the host's own O atoms. In DD-RSH-CAM the lowest such bond that we found in the perfect crystal, calculated likewise, has its own level (+2/0) 1.56 eV above the valence-band top. To move two of the defect's holes into one far away would cost 0.22 eV at +2 (by that bond's energy in the first supercell).", "A further hole began with its spin parallel to the others. "]}, "run_times": ["HSE06 single point, with a search for lower states, in our DFT code, 2 runs (80 atoms): 205 to 286 s each on 8 vCPUs (AMD EPYC, Intel Xeon).", "HSE06 relaxation, with a search for lower states, in our DFT code, 7 runs (80 atoms): 130 to 5,110 s each on 8 vCPUs (AMD EPYC, Intel Xeon).", "HSE06 band edges of the host in our DFT code (80 atoms): 66 s on 16 vCPUs (AMD EPYC).", "HSE06 relaxation of the host's own cell in our DFT code (80 atoms): 94 s on 8 vCPUs (AMD EPYC).", "HSE06 band edges of the host in our DFT code (80 atoms): 434 s on 8 vCPUs (Intel Xeon).", "DD-RSH-CAM single point, with a search for lower states, in our DFT code, 2 runs (80 atoms): 144 to 325 s each on 8 vCPUs (AMD EPYC).", "DD-RSH-CAM relaxation, with a search for lower states, in our DFT code, 8 runs (80 atoms): 237 to 6,300 s each on 8 vCPUs (AMD EPYC, Intel Xeon).", "DD-RSH-CAM band edges of the host in our DFT code (80 atoms): 80 s on 16 vCPUs (AMD EPYC).", "DD-RSH-CAM relaxation of the host's own cell in our DFT code (80 atoms): 570 s on 8 vCPUs (Intel Xeon).", "DD-RSH-CAM band edges of the host in our DFT code (80 atoms): 540 s on 8 vCPUs (Intel Xeon).", "HSE06 single point of a reference in our DFT code, 2 runs (2 atoms): 24 to 32 s each on 8 vCPUs (AMD EPYC).", "r²SCAN single point, with a search for lower states, in our DFT code, 4 runs (80 atoms): 51 to 134 s each on 8 vCPUs (Intel Xeon).", "r²SCAN single point of a reference in our DFT code, 2 runs (2 atoms): 4 to 11 s each on 8 vCPUs (AMD EPYC, Intel Xeon)."]}